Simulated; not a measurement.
{"formula": "HoPt2Si2", "space_group": "P4/nmm", "property": "Bader charges", "method": {"name": "r²SCAN, with Bader's analysis of the density", "program": "our DFT code", "known_error": "In our tests on ten compounds of lanthanides with 4f in the core, our DFT code's charge on the lanthanide was 0.03 to 0.08 e higher than VASP's, and no other element's differed by more."}, "notes": ["Sites are numbered by element in the order of the structure's list, and are given only where an element's atoms differ by 0.05 e or more.", "A Bader charge is not an oxidation state: in a salt it's usually smaller, and in an alloy it also counts how the atoms share the space.", "Our own script averages the atoms' charges, and gives any maximum of the density on a bond between two like atoms of a non-metal or metalloid to those atoms.", "Electrons between the atoms, as in an electride, count as an atom's unless the density has a maximum there.", "The values leave out spin–orbit coupling.", "The remaining notes are on the crystal's structure and ground state.", "Ho is calculated as trivalent, with its 4f electrons held in the core, so their moment and levels are left out. Its PAW file is pslibrary's, regenerated with an added f projector that was set by agreement with VASP.", "The ground state's values with spin–orbit coupling are our DFT code's without it, plus the changes that VASP finds in r²SCAN, since our DFT code can't add it with our PAW files that hold 4f electrons in the core."], "values": {"mean_charges_e": {"Ho": 1.74, "Pt": -1.89, "Si": 1.02}, "charges_of_unlike_sites_e": {"Pt1": -1.35, "Pt2": -2.43, "Si1": 1.12, "Si2": 0.91}, "mean_basin_volumes_Å3": {"Ho": 15.5, "Pt": 23.5, "Si": 11.2}}, "structure": {"origin_choice": 2, "cell": {"a": 4.15, "c": 9.864}, "sites": [["Ho", "2c", 0.25, 0.25, 0.2524], ["Pt", "2a", 0.75, 0.25, 0], ["Pt", "2c", 0.25, 0.25, 0.6252], ["Si", "2b", 0.75, 0.25, 0.5], ["Si", "2c", 0.25, 0.25, 0.8655]], "relaxed_in": "r²SCAN", "starting_structure": "a calculated one from the Materials Project"}, "ground_state": {"method": "r²SCAN", "program": "our DFT code", "energy_above_hull_meV_per_atom": 0, "magnetic_order_without_4f_moments": "none"}, "run_times": {"this_property": ["Our DFT code, r²SCAN single point with Bader charges (10 atoms, 576 k-points): 43 s on 4 vCPUs (AMD EPYC)."]}}